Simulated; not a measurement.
{"formula": "Na4LiBiO5", "space_group": "C2/m", "property": "band gap", "method": {"name": "HSE06, without phonons or spin–orbit coupling, but for the values that name the coupling", "program": "dft", "known_error": "In our tests on 150 semiconductors to which it gave 1 to 4 eV, HSE06 missed the measured gap by 0.3 eV on average, and was up to about 1 eV too narrow in ionic ones."}, "notes": ["The change that spin–orbit coupling makes to the gap is from HSE06 made self-consistent with it.", "Coordinates of k are in the reciprocal axes of the conventional cell."], "values": {"band_gap_eV": 2.48, "gap_type": "indirect", "valence_top_at": "zone-boundary point k = (1, 0, 0)", "conduction_bottom_at": "Γ", "least_direct_gap_eV": 2.61, "least_direct_gap_at": "Γ", "band_gap_with_spin_orbit_eV": 2.5, "least_direct_gap_with_spin_orbit_eV": 2.64}, "structure": {"cell": {"a": 10.717, "b": 4.535, "c": 6.168, "beta": 108.4}, "sites": [["Na", "4i", 0.3063, 0, 0.1664], ["Na", "4i", 0.3224, 0, 0.6537], ["Li", "2a", 0, 0, 0], ["Bi", "2c", 0, 0, 0.5], ["O", "2d", 0, 0.5, 0.5], ["O", "4i", 0.1333, 0, 0.3148], ["O", "4i", 0.1464, 0, 0.8166]], "relaxed_in": "r²SCAN", "starting_structure": "a calculated one, made by putting other elements into a structure from the Materials Project or the Crystallography Open Database and relaxing it with the learned potential PET-OMat"}, "ground_state": {"method": "r²SCAN", "program": "dft", "energy_above_hull_meV_per_atom": 20, "band_gap_eV": 1.62, "band_gap_with_spin_orbit_eV": 1.65, "magnetic_order": "none"}, "run_times": {"this_property": ["HSE06 single point with band energies, 2 runs (11 atoms): 7 s (30 k-points, bands at 1 k-point) and 12 s (60 k-points, bands at 4 k-points) on 16 vCPUs (Intel Xeon).", "HSE06+SOC single point with band energies (11 atoms, 30 k-points, bands at 1 k-point): 48 s on 16 vCPUs (Intel Xeon).", "Together these used 18 vCPU-minutes."]}}